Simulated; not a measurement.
{"step": "CH3CHCH2* → CH2CHCH2* + H*", "face": "TiN(100)", "about": "Part of a network of reactions for the thermal atomic layer deposition of TiN on itself. The slab was cut from the crystal at rev-vdW-DF2's lattice (a = 4.230 Å), and is 6.4 Å thick, with its lowest 50% of atoms held and N and Ti outermost. In rev-vdW-DF2 it had the lowest surface energy of 6 endings with the film's own formula, of 6 low-index faces that aren't polar, each in its smallest cell. In rev-vdW-DF2's tests of this slab with Cl, CO and an adatom, a finer k-mesh than the energies' moved an energy of adsorption by up to 0.03 eV (1.4%), a wider cell (where the site was the same) by 0.010 eV (0.5%), and more held layers by 0.12 eV (6.2%), where the percentages are of those energies' mean size. Its low work function can bring the program's warning of density in the vacuum, but 7.5 Å more vacuum moved the energies of NH₃, NH₂ and Br by under 0.001 eV (0.1% of their binding). Vibrations are taken on a rigid slab, so by the reduced mass the stretch of a bond to one of its N, other than H's, can be a quarter or more too low.", "method": "Plane-wave PAW DFT in our DFT code. rev-vdW-DF2 made the structures and vibrations, from starts that learned potentials proposed, and r²SCAN+rVV10, optB88-vdW and RPBE are single points on those structures. optB88-vdW is close kin to rev-vdW-DF2, so their agreement shows little, and RPBE has no dispersion, so it binds large fragments too weakly. A star marks what is adsorbed. Each fragment is alone in its cell on a clean face, where a film that grows is crowded and rough. Energies are electronic, with no zero-point energy unless they say so. The slab is Ti48N48, with its lowest 48 atoms held, in a cell of 1.07 nm² by 22.5 Å, with a dipole correction. Its k-mesh is 2×2 shifted for structures and 3×3 for energies, which are extrapolated from a Gaussian smearing of 0.2 eV. Each energy had a search for lower electronic states. rev-vdW-DF2's also tested for a magnet, and the other methods have spin only where it found one. Wavenumbers are with the slab held still, so by the reduced mass the stretch of a bond to one of its atoms is too low, by up to about half where that atom is much the lighter. Reactants and products are each at their lowest found, and apart, from runs that aren't among those timed here. Free molecules and solids were relaxed in rev-vdW-DF2 too, in cells and meshes of their own, and each method has one cutoff for them and the slab. Atoms count as bonded within 1.22 times the sum of their covalent radii plus 0.1 Å, and hollows of different stacking aren't told apart.", "search": "The learned potential PET-MAD began 18 scans and 40 guesses with the bonds half made, and refined the lowest, which it also tried at 24 other places. Another learned potential climbed from 32 copies of the lowest tops. DFT tried 2 of the lowest paths, and a lower one may exist. Moves between sites and conformers are taken to be faster than the step. One calculator jumped between all these structures, which is the likely cause of any warning on its trajectory's energy.", "known_errors": ["Against 15 barriers of small molecules on Ru, Rh, Ir and NiAl, derived from measurements (three are those of functionals that match molecular beams, one of them RPBE), the mean absolute error was 0.41 eV (46% of the mean size) in rev-vdW-DF2, 0.50 (55%) in r²SCAN+rVV10, 0.35 (39%) in optB88-vdW and 0.16 (18%) in RPBE. On average rev-vdW-DF2 put the 7 from the gas 0.56 eV (77%) too low, the 5 splittings on the surface 0.29 eV (31%) too low and the 3 recombinations 0.28 eV (22%) too high. In rev-vdW-DF2, 29 differences between them of over 0.2 eV (0.87 on average) were 58% off, and 86% had the right sign. So rev-vdW-DF2 missed our pass mark (0.2 eV and 25%, with differences under 50% off and 85% right in sign). RPBE met it. Trends between faces are barely tested. No measured case had a halogen, a precursor or a large ligand, or was on Mo or a silicide.", "A random 162 steps were searched again on PET-MAD alone, about three times as hard and from another seed. In rev-vdW-DF2 its top was over 0.1 eV lower (about 14% of a typical barrier) in 24, and that much higher in 11. Only 10 of the lower ones were converged saddles that lead to the products, and those were at most 0.5 eV lower.", "As a test of the program alone, VASP made r²SCAN+rVV10 single points on the same structures for 1099 steps of smaller fragments without spin. Its barriers differed from our DFT code's by a mean 0.004 eV (0.6% of their mean size), and by at most 0.03."], "outcome": "The top is a saddle that was converged on DFT's forces, with a negative curvature along its mode. DFT relaxations from its two sides gave the structures before and after it. Those could stop at 0.05 eV/Å, so either may be a shelf and no true minimum.", "top_above_the_reactants_eV": {"rev-vdW-DF2": 1.1, "r²SCAN+rVV10": 1.09, "optB88-vdW": 1.17, "RPBE": 1.27, "range": "0.18 eV, 16% of their mean size (0.08 eV without RPBE)"}, "top_above_the_free_molecule_eV": {"rev-vdW-DF2": 0.57, "r²SCAN+rVV10": 0.43, "optB88-vdW": 0.55, "RPBE": 1.51, "range": "1.08 eV, 141% of their mean size (0.14 eV without RPBE)", "signs": "agree"}, "reaction_energy_eV": {"rev-vdW-DF2": 0.42, "r²SCAN+rVV10": 0.18, "optB88-vdW": 0.33, "RPBE": 0.51, "range": "0.33 eV, 92% of their mean size (0.24 eV without RPBE)", "signs": "agree"}, "rates": {"about": "By transition-state theory, at kT/h over the highest in free energy of the top and the two sides, with no tunnelling, diffusion or count of equivalent paths. Where two fragments meet, a constant is per site, and is to be multiplied by both coverages. The adsorbate's atoms vibrate harmonically on a rigid slab, with imaginary modes and those under 50 cm⁻¹ raised to that, which understates the entropy of what is loosely bound.", "°C": [200, 300, 400], "forward": {"rev-vdW-DF2_zero_point_change_to_the_top_eV": -0.13, "rev-vdW-DF2_prefactor_over_the_top_at_300_°C_per_s": "5.0e+11", "log10_rate_constant_per_s": {"rev-vdW-DF2": [1.4, 3.2, 4.5], "r²SCAN+rVV10": [1.5, 3.3, 4.6], "optB88-vdW": [0.7, 2.6, 4.0], "RPBE": [-0.4, 1.7, 3.2], "range": [1.9, 1.6, 1.4], "range_without_RPBE": [0.8, 0.7, 0.6]}}, "backward": {"rev-vdW-DF2_zero_point_change_to_the_top_eV": 0.03, "rev-vdW-DF2_prefactor_over_the_top_at_300_°C_per_s": "5.9e+12", "log10_rate_constant_per_s": {"rev-vdW-DF2": [5.3, 6.6, 7.5], "r²SCAN+rVV10": [2.8, 4.6, 5.8], "optB88-vdW": [3.6, 5.2, 6.3], "RPBE": [4.3, 5.8, 6.8], "range": [2.5, 2.0, 1.7], "range_without_RPBE": [2.5, 2.0, 1.7]}}, "from_the_gas": {"about": "Of an ideal gas that is trapped at every collision, and then either leaves or takes this step, on 15 sites a nm².", "collisions_per_site_and_s_at_10_Pa": [12000.0, 11000.0, 10000.0], "log10_chance_per_collision": {"rev-vdW-DF2": [-10.0, -8.9, -8.2], "r²SCAN+rVV10": [-8.5, -7.8, -7.2], "optB88-vdW": [-9.7, -8.8, -8.1], "RPBE": [-20.0, -17.2, -15.3], "range": [11.5, 9.4, 8.1], "range_without_RPBE": [1.5, 1.1, 1.0]}}}, "in_rev-vdW-DF2": {"apart": {"CH3CHCH2*": "no bond to the slab", "CH2CHCH2*": "C to 1 Ti (×2)", "H*": "H to 1 Ti"}, "along_the_path": {"before": {"eV_against_the_top_on_the_structures_mesh": -1.11, "parting_C6–H8_Å": 1.1, "bonded": "no bond to the slab"}, "top": {"eV_against_the_top_on_the_structures_mesh": 0.0, "parting_C6–H8_Å": 1.49, "bonded": "C to 1 Ti (×2); H to 1 N and 1 Ti"}, "after": {"eV_against_the_top_on_the_structures_mesh": -0.27, "parting_C6–H8_Å": 2.17, "bonded": "C to 1 Ti (×2); H to 1 N"}}, "at_the_top": {"bonds_to_the_slab_Å": {"C1–Ti(s)": [2.67], "C6–Ti(s)": [2.55], "H8–N(s)": [1.26], "H8–Ti(s)": [1.97]}, "own_bonds_Å": {"C1–H2": 1.09, "C1–H3": 1.09, "C1–C4": 1.36, "C4–H5": 1.09, "C4–C6": 1.45, "C6–H7": 1.1, "C6–H9": 1.1}, "bader_charge_e": -0.16, "bader_charges_e": {"C1": -0.18, "H2": 0.0, "H3": 0.02, "C4": -0.03, "H5": 0.01, "C6": -0.29, "H7": 0.0, "H8": 0.3, "H9": 0.0}, "work_function_eV": {"clean": 3.17, "with_it": 3.3}, "d_band_centre_of_the_bonded_atoms_when_clean_eV": 0.79, "largest_move_of_a_slab_atom_Å": 0.11, "wavenumbers_cm-1": "1186i 93 109 135 185 302 369 430 648 676 799 905 928 977 983 1121 1181 1269 1376 1417 1535 1560 2959 3016 3031 3038 3120", "structure_Å": "C1 0.00 0.00 2.58; H2 -0.98 0.49 2.63; H3 0.02 -1.08 2.77; C4 1.16 0.72 2.57; H5 2.10 0.17 2.61; C6 1.26 2.16 2.35; H7 0.50 2.77 2.86; H8 0.42 2.19 1.11; H9 2.26 2.58 2.53; Ti(s) 0.23 -0.14 -0.07; Ti(s) 1.96 2.45 -0.09; N(s) -0.21 2.01 0.03"}}, "notes": ["In RPBE the reactant lies above the free molecule at this structure, so that method's rates here mean little.", "No barrier was sought between the gas and its adsorbed state."], "run_times": ["a search for a fragment's poses with the learned potential PET-MAD (105 atoms): 548 s on 16 vCPUs (Intel Xeon).", "a search for a step's saddles with the learned potential PET-MAD (105 atoms): 768 s on 16 vCPUs (Intel Xeon).", "rev-vdW-DF2 search for a saddle and its ends in our DFT code, with the learned potential PET-MAD choosing the steps (105 atoms): 601 s on 16 vCPUs (Intel Xeon).", "rev-vdW-DF2 relaxation of a slab in our DFT code (96 atoms): 72 s on 16 vCPUs (Intel Xeon).", "rev-vdW-DF2 single point on a slab in our DFT code, with a search for lower electronic states, 3 runs (96 to 105 atoms): 50 to 365 s each on 16 vCPUs (AMD EPYC, Intel Xeon).", "r²SCAN+rVV10 single point on a slab in our DFT code, with a search for lower electronic states, 2 runs (96 to 105 atoms): 131 to 154 s each on 16 vCPUs (AMD EPYC).", "optB88-vdW single point on a slab in our DFT code, with a search for lower electronic states, 2 runs (96 to 105 atoms): 94 to 105 s each on 16 vCPUs (Intel Xeon).", "RPBE single point on a slab in our DFT code, with a search for lower electronic states, 2 runs (96 to 105 atoms): 47 to 120 s each on 16 vCPUs (Intel Xeon).", "searches for saddles and their ends with a learned potential, and not DFT (105 atoms): 8 s on one shared H100.", "rev-vdW-DF2 force constants of an adsorbate by finite differences in our DFT code, 2 runs (105 atoms): 450 to 631 s each on 16 vCPUs (AMD EPYC)."]}